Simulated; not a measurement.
{"formula": "BaCaAs", "space_group": "I4/mmm", "property": "electric field gradients and quadrupole couplings", "method": {"name": "r²SCAN+rVV10", "program": "dft", "known_error": "In our tests on 74 crystals, 83 quadrupole couplings of various elements lay typically 10% from the measured ones, and within 25% four times in five, though small ones can be far off."}, "notes": ["The gradients are for atoms at rest. Vzz is the tensor's principal value of largest size. A coupling is the size of eQVzz/h, for the isotope's tabulated quadrupole moment Q (Stone, IAEA, INDC(NDS)-0833, 2021)."], "caution": "Some of these results are doubtful; see the notes after them.", "structure": {"cell": {"a": 4.742, "c": 17.099}, "sites": [["Ba", "4e", 0, 0, 0.1775], ["Ca", "4c", 0, 0.5, 0], ["As", "4e", 0, 0, 0.3772]], "relaxed_in": "r²SCAN+rVV10", "starting_structure": "a guess, made by putting other elements into another crystal's structure, and relaxing or resizing it with learned potentials"}, "values": {"sites": {"Ba": {"Vzz_1e21_V_per_m2": -0.88, "asymmetry": 0.0, "isotope": "137Ba", "quadrupole_coupling_size_MHz": 5.01, "highest_NQR_line_MHz": 2.5}, "Ca": {"Vzz_1e21_V_per_m2": 0.49, "asymmetry": 0.68, "isotope": "43Ca", "quadrupole_coupling_size_MHz": 0.483, "highest_NQR_line_MHz": 0.098}, "As": {"Vzz_1e21_V_per_m2": -1.47, "asymmetry": 0.0, "Vzz_axis": "along c (towards a neighbouring Ba)", "isotope": "75As", "quadrupole_coupling_size_MHz": 11.0, "highest_NQR_line_MHz": 5.52}}}, "ground_state": {"method": "r²SCAN+rVV10", "program": "dft", "energy_above_hull_meV_per_atom": 2, "magnetic_order": "none"}, "notes_on_the_results": {"notes": ["By Löwdin's projections, As's p orbital along the axis of Vzz holds 1.40 electrons, and the two across it 1.36 each on average. These counts move charge from anions to cations, so they compare only between sites with like neighbours, and to about 0.03 electron. In our tests an imbalance of under 0.2 electron followed the gradient poorly.", "At Ba and Ca, a coarser mesh of k-points may change the gradient by up to a quarter, or by 0.04 × 10²¹ V/m² where it is small."]}, "run_times": {"this_property": ["r²SCAN+rVV10 single point with electric field gradients, 2 runs (6 atoms): 7 s (1,125 k-points) and 11 s (2,304 k-points) on 16 vCPUs (AMD EPYC).", "r²SCAN+rVV10 single point (6 atoms, 512 k-points): 23 s on 4 vCPUs (AMD EPYC).", "Together these used 6.3 vCPU-minutes."]}}